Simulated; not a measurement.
{"formula": "Al(IO3)3", "space_group": "P6_3", "property": "phonon spectrum", "method": {"name": "harmonic phonons by finite displacements in r²SCAN", "program": "The DFT code for the forces and phonopy 4.13 for the interpolation, with our own scripts for the force constants and sums", "known_error": "In our tests of r²SCAN on insulators without moments, the highest optical frequency at Γ, without any longitudinal shift, was typically 1.3% from the measured one (91 crystals) and the entropy at 298 K 1.2% (62), with nine in ten within about 6 and 4%, but one soft polar mode was 30% too low."}, "notes": ["The force constants are from frozen waves at 4 distinct wavevectors, on a superlattice that is at least 10 Å across.", "The LO–TO splitting is from Born charges and ε∞ found by perturbation theory with r²SCAN.", "The optical frequencies at Γ are without the shift of the longitudinal modes.", "The sums over the modes are given whether or not the crystal survives to each temperature, and leave out anharmonicity and thermal expansion.", "An instability between the calculated wavevectors could be missed, as could a weak one to a uniform strain.", "The Debye temperature is that of a Debye spectrum with the same mean frequency, and can lie far from the usual one, which rests on the sound waves.", "The dispersion's lines are in the reciprocal axes of the conventional cell, and run from Γ up to the wave that doubles the primitive cell. A point with * is interpolated, which is least sure for the lowest branches, and can make a real mode imaginary. At ζ = 0 the longitudinal modes have their shift for that direction.", "The values leave out spin–orbit coupling.", "The remaining notes are on the crystal's structure and ground state.", "The gap in r²SCAN is typically 20 to 30% too narrow, by our tests."], "values": {"has_imaginary_modes": false, "highest_frequency_cm-1": 845, "optical_frequencies_at_gamma_cm-1": [77, 77, 81, 85, 88, 88, 98, 98, 122, 131, 132, 132, 134, 134, 149, 162, 177, 178, 178, 184, 184, 223, 223, 224, 224, 227, 233, 247, 248, 248, 265, 265, 275, 300, 300, 312, 323, 323, 342, 343, 355, 374, 374, 382, 382, 412, 421, 425, 425, 432, 432, 506, 507, 507, 516, 516, 530, 699, 699, 720, 720, 739, 744, 748, 748, 764, 764, 808, 809, 809, 832, 832, 833, 835, 841], "highest_longitudinal_frequency_at_gamma_cm-1": 843, "frequencies_at_zone_boundary_cm-1": {"M": [43, 45, 51, 61, 80, 81, 88, 94, 94, 99, 105, 110, 120, 123, 128, 131, 133, 149, 151, 163, 171, 180, 187, 190, 213, 220, 222, 231, 234, 239, 247, 249, 256, 266, 269, 275, 297, 303, 309, 327, 342, 346, 347, 350, 370, 375, 388, 390, 416, 419, 424, 430, 440, 446, 500, 510, 515, 523, 528, 536, 698, 698, 711, 718, 745, 746, 751, 757, 773, 799, 811, 817, 820, 824, 832, 838, 842, 845], "L": [57, 57, 67, 67, 78, 78, 83, 83, 91, 91, 109, 109, 120, 120, 135, 135, 151, 151, 156, 156, 184, 184, 188, 188, 214, 214, 224, 224, 231, 231, 252, 252, 262, 262, 272, 272, 305, 305, 309, 309, 338, 338, 353, 353, 378, 378, 382, 382, 413, 413, 436, 436, 438, 438, 498, 498, 503, 503, 539, 539, 705, 705, 715, 715, 744, 744, 750, 750, 760, 760, 807, 807, 825, 825, 834, 834, 838, 838], "A": [60, 60, 73, 73, 84, 84, 88, 88, 96, 96, 100, 100, 129, 129, 135, 135, 142, 142, 168, 168, 179, 179, 183, 183, 215, 215, 228, 228, 229, 229, 245, 245, 252, 252, 266, 266, 299, 299, 321, 321, 338, 338, 369, 369, 371, 371, 393, 393, 410, 410, 433, 433, 434, 434, 493, 493, 507, 507, 548, 548, 701, 701, 706, 706, 745, 745, 760, 760, 761, 761, 811, 811, 823, 823, 831, 831, 838, 838]}, "dispersion_cm-1": {"(ζ, 0, 0)": {"ζ = 0": [0, 0, 0, 77, 78, 81, 85, 88, 88, 98, 98, 122, 131, 132, 132, 134, 134, 149, 162, 177, 178, 178, 184, 187, 223, 223, 224, 225, 227, 233, 247, 248, 262, 265, 265, 275, 300, 300, 312, 323, 340, 342, 343, 355, 374, 381, 382, 382, 412, 421, 425, 432, 432, 447, 506, 507, 516, 516, 530, 534, 699, 699, 720, 739, 744, 746, 748, 748, 764, 802, 808, 809, 831, 831, 833, 835, 839, 841], "ζ = 1/4*": [27, 29, 45, 65, 70, 78, 88, 92, 96, 101, 105, 118, 121, 128, 129, 134, 136, 148, 154, 169, 175, 181, 187, 189, 215, 220, 222, 227, 234, 244, 245, 248, 252, 265, 266, 277, 299, 303, 308, 326, 340, 342, 348, 353, 373, 374, 386, 388, 413, 421, 425, 430, 436, 447, 502, 510, 513, 522, 527, 535, 697, 699, 719, 723, 744, 747, 748, 755, 769, 801, 808, 812, 826, 828, 832, 837, 841, 843], "ζ = 1/2": [43, 45, 51, 61, 80, 81, 88, 94, 94, 99, 105, 110, 120, 123, 128, 131, 133, 149, 151, 163, 171, 180, 187, 190, 213, 220, 222, 231, 234, 239, 247, 249, 256, 266, 269, 275, 297, 303, 309, 327, 342, 346, 347, 350, 370, 375, 388, 390, 416, 419, 424, 430, 440, 446, 500, 510, 515, 523, 528, 536, 698, 698, 711, 718, 745, 746, 751, 757, 773, 799, 811, 817, 820, 824, 832, 838, 842, 845]}, "(ζ, ζ, 0)": {"ζ = 0": [0, 0, 0, 77, 78, 81, 85, 88, 88, 98, 98, 122, 131, 132, 132, 134, 134, 149, 162, 177, 178, 178, 184, 187, 223, 223, 224, 225, 227, 233, 247, 248, 262, 265, 265, 275, 300, 300, 312, 323, 340, 342, 343, 355, 374, 381, 382, 382, 412, 421, 425, 432, 432, 447, 506, 507, 516, 516, 530, 534, 699, 699, 720, 739, 744, 746, 748, 748, 764, 802, 808, 809, 831, 831, 833, 835, 839, 841], "ζ = 1/3*": [44, 55, 55, 65, 65, 70, 92, 92, 95, 106, 106, 111, 118, 128, 128, 131, 137, 137, 156, 156, 177, 177, 182, 196, 213, 213, 228, 230, 239, 239, 242, 253, 253, 261, 273, 273, 303, 303, 305, 328, 343, 343, 351, 351, 365, 383, 383, 394, 417, 417, 423, 436, 439, 439, 501, 515, 515, 522, 522, 539, 694, 706, 706, 717, 745, 750, 750, 765, 765, 798, 814, 814, 824, 824, 827, 841, 843, 843], "ζ = 1/2": [43, 45, 51, 61, 80, 81, 88, 94, 94, 99, 105, 110, 120, 123, 128, 131, 133, 149, 151, 163, 171, 180, 187, 190, 213, 220, 222, 231, 234, 239, 247, 249, 256, 266, 269, 275, 297, 303, 309, 327, 342, 346, 347, 350, 370, 375, 388, 390, 416, 419, 424, 430, 440, 446, 500, 510, 515, 523, 528, 536, 698, 698, 711, 718, 745, 746, 751, 757, 773, 799, 811, 817, 820, 824, 832, 838, 842, 845]}, "(0, 0, ζ)": {"ζ = 0": [0, 0, 0, 77, 77, 81, 85, 88, 88, 98, 98, 122, 131, 132, 132, 134, 134, 151, 162, 177, 178, 178, 184, 184, 223, 223, 224, 224, 227, 234, 247, 248, 248, 265, 265, 276, 300, 300, 320, 323, 323, 342, 355, 374, 374, 376, 382, 382, 412, 421, 425, 425, 432, 432, 507, 507, 516, 516, 530, 561, 699, 699, 720, 720, 744, 748, 748, 755, 764, 764, 809, 809, 827, 831, 831, 835, 841, 843], "ζ = 1/4*": [37, 39, 54, 70, 81, 82, 83, 86, 90, 105, 107, 115, 120, 131, 131, 134, 138, 156, 157, 173, 175, 180, 183, 187, 214, 222, 225, 227, 230, 235, 242, 248, 251, 260, 263, 269, 296, 308, 312, 328, 329, 341, 362, 369, 373, 375, 384, 393, 409, 417, 427, 432, 432, 433, 502, 502, 502, 516, 537, 557, 697, 701, 713, 716, 745, 750, 750, 753, 758, 770, 800, 822, 825, 825, 831, 834, 838, 841], "ζ = 1/2": [60, 60, 73, 73, 84, 84, 88, 88, 96, 96, 100, 100, 129, 129, 135, 135, 142, 142, 168, 168, 179, 179, 183, 183, 215, 215, 228, 228, 229, 229, 245, 245, 252, 252, 266, 266, 299, 299, 321, 321, 338, 338, 369, 369, 371, 371, 393, 393, 410, 410, 433, 433, 434, 434, 493, 493, 507, 507, 548, 548, 701, 701, 706, 706, 745, 745, 760, 760, 761, 761, 811, 811, 823, 823, 831, 831, 838, 838]}}, "density_of_states": {"bin_width_cm-1": 50, "percent_of_modes": [2, 11, 10, 8, 9, 7, 8, 7, 8, 1, 6, 0, 0, 1, 7, 5, 10]}, "mean_frequency_cm-1": 378, "mean_frequency_by_element_cm-1": {"Al": 392, "I": 197, "O": 437}, "debye_temperature_of_the_mean_frequency_K": 726, "widest_gap_cm-1": 133, "branch_groups": [{"branches": 24, "range_cm-1": [0, 196], "kinetic_energy_percent": {"I": 56, "O": 41}}, {"branches": 12, "range_cm-1": [211, 277], "kinetic_energy_percent": {"O": 87, "I": 11}}, {"branches": 12, "range_cm-1": [296, 395], "kinetic_energy_percent": {"O": 74, "Al": 19}}, {"branches": 6, "range_cm-1": [409, 447], "kinetic_energy_percent": {"O": 82, "Al": 13}}, {"branches": 6, "range_cm-1": [493, 561], "kinetic_energy_percent": {"O": 60, "Al": 34}}, {"branches": 18, "range_cm-1": [694, 845], "kinetic_energy_percent": {"O": 91}}], "zero_point_energy_meV_per_atom": 70.4, "vibrational_free_energy_meV_per_atom": {"50 K": 70, "100 K": 68, "200 K": 58, "298 K": 40, "600 K": -50, "1000 K": -223}, "vibrational_entropy_J_per_K_mol_atoms": {"50 K": 1.9, "100 K": 6.0, "200 K": 14.0, "298 K": 20.7, "600 K": 35.3, "1000 K": 47.3}, "isochoric_heat_capacity_J_per_K_mol_atoms": {"50 K": 3.7, "100 K": 8.5, "200 K": 14.8, "298 K": 18.5, "600 K": 22.8, "1000 K": 24.1}, "isochoric_specific_heat_at_298_K_J_per_g_K": 0.435, "mean_on_site_force_constant_N_per_m": {"Al": 274, "I": 600, "O": 239}, "rms_displacement_along_one_axis_at_298_K_Å": {"Al": 0.084, "I": 0.086, "O": 0.109}, "rms_displacement_along_one_axis_at_0_K_Å": {"Al": 0.046, "I": 0.035, "O": 0.062}, "rms_displacement_by_axis_at_298_K_Å": {"Al": {"c": 0.092, "perpendicular to c": 0.08}, "I": {"c": 0.09, "perpendicular to c": 0.084}, "O": {"c": 0.118, "perpendicular to c": 0.104}}}, "structure": {"cell": {"a": 9.018, "c": 5.25}, "sites": [["Al", "2b", "1/3", "2/3", 0], ["I", "6c", 0.0226, 0.3355, 0.6416], ["O", "6c", 0.0423, 0.2161, 0.8982], ["O", "6c", 0.132, 0.5498, 0.7941], ["O", "6c", 0.1935, 0.7103, 0.2218]], "relaxed_in": "r²SCAN", "starting_structure": "a calculated one from the Materials Project"}, "ground_state": {"method": "r²SCAN", "program": "dft", "energy_above_hull_meV_per_atom": 0, "magnetic_order": "none"}, "notes_on_the_results": {"notes": ["The zone's boundary is listed only where a wave doubles the cell. The softest mode there has 70% of its kinetic energy on I and 25% on O, and moves the atoms mostly perpendicular to c.", "The remaining notes are on the crystal's structure and ground state.", "An estimate puts this formula's other structure higher. It rests on a stored DFT result in the DFT code's r²SCAN+rVV10, shifted by a fit to the scale of the DFT code's r²SCAN. Only the shift depends on a structure that a learned potential relaxed."]}, "run_times": {"this_property": ["r²SCAN single point (26 atoms, 72 k-points): 37 s on 4 vCPUs (AMD EPYC).", "r²SCAN single point, 118 runs: from 12 s (26 atoms, 72 k-points) to 58 s (52 atoms, 36 k-points) on 16 vCPUs, summing to 63 min.", "r²SCAN DFPT permittivity and Born charges with their ground state (26 atoms, 45 k-points, further k-points of its own for the field's response): 18 s on 16 vCPUs (AMD EPYC).", "phonopy, phonon spectrum and thermal properties from given force constants (26 atoms): 5 s on 4 vCPUs (AMD EPYC).", "phonopy, phonon density of states from given force constants (26 atoms): 3 s on 4 vCPUs (AMD EPYC).", "phonopy, phonon dispersion from given force constants (26 atoms): 2 s on 4 vCPUs (AMD EPYC).", "Together these used 17 vCPU-hours."]}}